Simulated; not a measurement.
{"formula": "TaP4S5Cl5", "space_group": "P-1", "property": "spin–orbit splittings at the band edges", "method": {"name": "r²SCAN with spin–orbit coupling", "program": "dft", "known_error": "In our tests on 11 semiconductors with no atom heavier than tellurium, r²SCAN's split-off energies were typically 5% under the measured ones (in Carrier and Wei, arXiv:cond-mat/0403409), while its gaps are usually too narrow, and its spin splittings have had only one test against measurement (Sakano et al., arXiv:1205.3005)."}, "notes": ["The bands, and so the gap, were made self-consistent with spin–orbit coupling, with no atom moved.", "The crystal has an inversion, which with time reversal keeps every level twofold, so no band's spins are split.", "Coordinates of k are in the reciprocal axes of the conventional cell.", "The remaining notes are on the crystal's structure and ground state.", "In a crystal of molecules, the gap in r²SCAN+rVV10 was typically 35 to 45% narrower than by G₀W₀ in our tests."], "caution": "The crystal's structure or ground state is in some doubt; see the notes after the results.", "structure": {"cell": {"a": 6.439, "b": 10.071, "c": 12.703, "alpha": 97.32, "beta": 103.46, "gamma": 107.7}, "sites": [["Ta", "2i", 0.1161, 0.2389, 0.3505], ["P", "2i", 0.2527, 0.1837, 0.9103], ["P", "2i", 0.3812, 0.6844, -0.0102], ["P", "2i", 0.4257, 0.0806, 0.8088], ["P", "2i", 0.4571, 0.3962, 0.7564], ["S", "2i", 0.1613, 0.3166, 0.8121], ["S", "2i", 0.2936, 0.5294, 0.0864], ["S", "2i", 0.289, 0.8625, 0.054], ["S", "2i", 0.3306, 0.8728, 0.7462], ["S", "2i", 0.4877, 0.1994, 0.6889], ["Cl", "2i", 0.022, 0.2817, 0.5137], ["Cl", "2i", 0.0403, 0.4426, 0.3075], ["Cl", "2i", 0.1124, 0.0133, 0.3717], ["Cl", "2i", 0.1517, 0.1883, 0.1697], ["Cl", "2i", 0.4984, 0.3459, 0.4289]], "relaxed_in": "r²SCAN+rVV10", "starting_structure": "a calculated one from the Materials Project"}, "values": {"r²SCAN_gap_without_the_coupling_eV": 2.2, "r²SCAN_gap_with_the_coupling_eV": 2.13, "valence_top_at": "near k = (−0.33, 0.54, 0.33)", "conduction_bottom_at": "Γ", "valence_spin_splitting_meV": 0, "valence_spin_splitting_coefficient_α_eV_Å": 0, "conduction_spin_splitting_meV": 0, "conduction_spin_splitting_coefficient_α_eV_Å": 0}, "ground_state": {"method": "r²SCAN+rVV10", "program": "dft", "energy_above_hull_meV_per_atom": 0, "magnetic_order": "none"}, "notes_on_the_results": {"notes": ["Without the coupling, neither edge is a threefold level that lies clear of the other bands, so no split-off energy is given.", "The remaining notes are on the crystal's structure and ground state.", "Learned potentials relaxed some other structures of this formula and put them higher, and DFT didn't calculate them, so one may still be lower."]}, "run_times": {"this_property": ["r²SCAN single point, 2 runs (30 atoms): 12 s (16 k-points) and 21 s (60 k-points) on 16 vCPUs (AMD EPYC).", "r²SCAN single point with band energies, 3 runs (30 atoms, 16 k-points): from 12 s (bands at 15 k-points) to 42 s (bands at 89 k-points) on 16 vCPUs (AMD EPYC), summing to 76 s.", "r²SCAN+SOC single point with band energies (30 atoms, 16 k-points, with a search for the band edges over many further k-points): 36 s on 16 vCPUs (AMD EPYC).", "Together these used 39 vCPU-minutes."]}}